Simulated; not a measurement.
{"formula": "CaRh3Ge7", "space_group": "R-3c", "property": "relaxed structure and formation energy", "method": {"name": "r²SCAN", "program": "dft", "known_error": "On alloys and other crystals with few anions or none in our tests, it missed measured formation enthalpies by 0.05 eV per atom and volumes by 1.5% on average. Its competing phases and elements may have used any of our builds. Put on one zero, their energies agreed within 0.13 meV per atom in nine of ten, but about one magnetic run in fifty ended in another state."}, "notes": ["A learned potential took the relaxation's first steps, and DFT finished it. No distortion of lower symmetry was looked for, except any that an order of spins or orbitals brings, so the crystal may be unstable against one.", "The hull is built from a list of measured and predicted phases of these elements, in the same method. Most of those were relaxed by a learned potential and then loosely by DFT, which in a few left the potential's cell as it was.", "In our tests the cohesive energies of 22 transition metals missed by 0.4 eV per atom on average, and a compound carries its elements' errors in proportion.", "The states at the Fermi level are averaged over about 0.1 eV.", "A label such as Ge1 counts that element's sites, in the structure's order.", "The formation energy is relative to fcc Ca, fcc Rh and diamond Ge.", "Our list of phases has no other structure of this formula, so none was compared."], "structure": {"cell": {"a": 7.878, "c": 20.66}, "sites": [["Ca", "6b", 0, 0, 0], ["Rh", "18e", 0.3182, 0, 0.25], ["Ge", "6a", 0, 0, 0.25], ["Ge", "36f", 0.0139, 0.2087, 0.136]], "relaxed_in": "r²SCAN", "before_relaxation": {"source": "a calculated one from the Alexandria database", "space_group": "R-3c", "cell": {"a": 7.932, "c": 20.929}, "sites": [["Ca", "6b", 0, 0, 0], ["Rh", "18e", 0.3185, 0, 0.25], ["Ge", "6a", 0, 0, 0.25], ["Ge", "36f", 0.0137, 0.2102, 0.1361]]}}, "values": {"formation_energy_eV_per_atom": -0.462, "energy_above_hull_meV_per_atom": 33, "cohesive_energy_eV_per_atom": 4.6, "band_gap_eV": 0.0, "states_at_fermi_level_per_eV_per_atom": 0.25, "unenhanced_sommerfeld_coefficient_mJ_per_K2_per_mol_of_atoms": 0.59, "density_g_per_cm3": 7.69, "volume_Å3_per_atom": 16.83, "magnetic_order": "none", "dimensions_of_bonding": 3, "is_polar": false, "nearest_neighbours_Å": {"Rh–Ge": 2.51, "Ca–Rh": 3.19}, "neighbours": {"Ca": "6 Rh at 3.19 Å and 12 Ge (6 at 3.23 and 6 at 3.27 Å)", "Rh": "7 Ge at 2.51 to 2.61 Å and 2 Ca at 3.19 Å", "Ge1": "3 Rh at 2.51 Å and 6 Ge at 2.84 Å", "Ge2": "3 Rh (1 at 2.53, 1 at 2.55 and 1 at 2.61 Å), 5 Ge (3 at 2.76, 1 at 2.84 and 1 at 2.87 Å) and 2 Ca at 3.23 and 3.27 Å"}, "lowest_mixture_of_other_formulas": [{"formula": "CaRh2Ge2", "space_group": "I4/mmm", "share_of_atoms": 0.455, "formation_energy_eV_per_atom": -0.867, "structure_is_from": "the Materials Project"}, {"formula": "Ge", "share_of_atoms": 0.364}, {"formula": "RhGe", "space_group": "Pnma", "share_of_atoms": 0.182, "formation_energy_eV_per_atom": -0.558, "structure_is_from": "the Materials Project"}], "energy_above_that_mixture_meV_per_atom": 33}, "notes_on_the_results": {"notes": ["The relaxed crystal is itself among the listed phases, one from Alexandria.", "No moments survive from a start with parallel spins."]}, "run_times": {"relaxation_and_ground_state": ["The learned potential PET-MAD, first guess at the structure, which DFT may not use (22 atoms): 13 s on 4 vCPUs (Intel Xeon).", "r²SCAN single point, 2 runs (22 atoms): 18 s (108 k-points, light settings) and 21 s (3×3×3 k-mesh, spin-polarised) on 4 vCPUs (Intel Xeon).", "r²SCAN single point, 2 runs (22 atoms): 9 s (320 k-points) and 18 s (108 k-points, spin-polarised, light settings) on 16 vCPUs.", "r²SCAN relaxation (22 atoms, 5×5×5 k-mesh, 5 steps): 19 s on 16 vCPUs (Intel Xeon).", "r²SCAN single point with band energies (22 atoms, 5×5×5 k-mesh, bands at 90 k-points): 13 s on 16 vCPUs (AMD EPYC).", "Together these used 19 vCPU-minutes."]}}